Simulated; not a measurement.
{"formula": "Hg3Se2S", "space_group": "Cmc2_1", "property": "Raman spectrum", "method": {"name": "harmonic modes at Γ, from force constants by displacements in r²SCAN+rVV10", "program": "The DFT code, with our own scripts for the modes and their symmetries", "known_error": "In our tests on 8 metals, half of 23 measured Raman lines were met within 2.1%, but three were 13 to 15% off."}, "notes": ["Only a few kinds of bond are examined in naming a mode's motion, so it may also stretch others.", "The lines' areas aren't calculated.", "The k-points can move a metal's low modes far: in our tests a denser mesh raised one by half in one metal, and made a large imaginary one real in another.", "The values leave out spin–orbit coupling."], "caution": "Some of these results are doubtful; see the notes after them.", "values": {"lines_allowed_by_symmetry": 33, "strongest_line_cm-1": null, "strongest_line_percent_of_area": null, "strongest_line_efficiency_1e-9_per_cm_per_sr": null, "total_efficiency_1e-9_per_cm_per_sr": null, "lines": [{"frequency_cm-1": 16, "symmetry": "A1", "kinetic_energy_and_motion": "Hg 84%, Se 15%"}, {"frequency_cm-1": 16, "symmetry": "A2", "kinetic_energy_and_motion": "Hg 84%"}, {"frequency_cm-1": 19, "symmetry": "A1", "kinetic_energy_and_motion": "Hg 91%"}, {"frequency_cm-1": 19, "symmetry": "B1", "kinetic_energy_and_motion": "Hg 90%"}, {"frequency_cm-1": 25, "symmetry": "A2", "kinetic_energy_and_motion": "Hg 89%"}, {"frequency_cm-1": 25, "symmetry": "B1", "kinetic_energy_and_motion": "Hg 90%"}, {"frequency_cm-1": 27, "symmetry": "B2", "kinetic_energy_and_motion": "Hg 91%"}, {"frequency_cm-1": 28, "symmetry": "A1", "kinetic_energy_and_motion": "Hg 93%"}, {"frequency_cm-1": 31, "symmetry": "B2", "kinetic_energy_and_motion": "Hg 90%"}, {"frequency_cm-1": 32, "symmetry": "A2", "kinetic_energy_and_motion": "Hg 89%"}, {"frequency_cm-1": 84, "symmetry": "B1", "kinetic_energy_and_motion": "Hg 98%"}, {"frequency_cm-1": 84, "symmetry": "A2", "kinetic_energy_and_motion": "Hg 98%"}, {"frequency_cm-1": 86, "symmetry": "B2", "kinetic_energy_and_motion": "Hg 98%"}, {"frequency_cm-1": 89, "symmetry": "A1", "kinetic_energy_and_motion": "Hg 98%"}, {"frequency_cm-1": 90, "symmetry": "B2", "kinetic_energy_and_motion": "Hg 96%"}, {"frequency_cm-1": 126, "symmetry": "A1", "kinetic_energy_and_motion": "Se 71%, Hg 25%; stretches Hg–Se"}, {"frequency_cm-1": 131, "symmetry": "B2", "kinetic_energy_and_motion": "Se 70%, Hg 25%; stretches Hg–Se"}, {"frequency_cm-1": 132, "symmetry": "B1", "kinetic_energy_and_motion": "Se 71%, Hg 24%; stretches Hg–Se"}, {"frequency_cm-1": 148, "symmetry": "A2", "kinetic_energy_and_motion": "Se 83%, Hg 16%; stretches Hg–Se"}, {"frequency_cm-1": 149, "symmetry": "A1", "kinetic_energy_and_motion": "Se 81%, Hg 16%; stretches Hg–Se"}, {"frequency_cm-1": 161, "symmetry": "A2", "kinetic_energy_and_motion": "Se 91%; stretches Hg–Se"}, {"frequency_cm-1": 161, "symmetry": "B1", "kinetic_energy_and_motion": "Se 91%; stretches Hg–Se"}, {"frequency_cm-1": 168, "symmetry": "B2", "kinetic_energy_and_motion": "Se 91%; stretches Hg–Se"}, {"frequency_cm-1": 169, "symmetry": "A2", "kinetic_energy_and_motion": "Se 89%; stretches Hg–Se"}, {"frequency_cm-1": 174, "symmetry": "B2", "kinetic_energy_and_motion": "Se 90%; stretches Hg–Se"}, {"frequency_cm-1": 176, "symmetry": "B1", "kinetic_energy_and_motion": "Se 90%; stretches Hg–Se"}, {"frequency_cm-1": 177, "symmetry": "A1", "kinetic_energy_and_motion": "Se 90%; stretches Hg–Se"}, {"frequency_cm-1": 234, "symmetry": "A1", "kinetic_energy_and_motion": "S 88%; stretches Hg–S"}, {"frequency_cm-1": 238, "symmetry": "B2", "kinetic_energy_and_motion": "S 88%; stretches Hg–S"}, {"frequency_cm-1": 246, "symmetry": "A2", "kinetic_energy_and_motion": "S 93%; stretches Hg–S"}, {"frequency_cm-1": 253, "symmetry": "B1", "kinetic_energy_and_motion": "S 87%; stretches Hg–S"}, {"frequency_cm-1": 258, "symmetry": "A1", "kinetic_energy_and_motion": "S 91%; stretches Hg–S"}, {"frequency_cm-1": 265, "symmetry": "B2", "kinetic_energy_and_motion": "S 95%; stretches Hg–S"}], "optical_modes_by_where_symmetry_allows_them": {"Raman": "8A2", "Raman and infrared": "9A1 + 7B1 + 9B2"}}, "structure": {"cell": {"a": 12.867, "b": 7.407, "c": 7.009}, "sites": [["Hg", "4a", 0, 0.1567, 0], ["Hg", "8b", 0.1621, 0.3294, 0.4802], ["Se", "8b", 0.1648, 0.3302, 0.8613], ["S", "4a", 0, 0.1639, 0.3638]], "relaxed_in": "r²SCAN+rVV10", "starting_structure": "a calculated one from the Alexandria database"}, "ground_state": {"method": "r²SCAN+rVV10", "program": "dft", "energy_above_hull_meV_per_atom": 35, "magnetic_order": "none"}, "notes_on_the_results": {"notes": ["In r²SCAN+rVV10 the crystal has no gap, so any laser would be in resonance.", "The lowest frequency is too near zero to tell whether the crystal would distort, since for such a vibration a real one under 20 cm⁻¹ can't be told from an imaginary one.", "Its harmonic spectrum, by frozen waves, leaves it unsettled whether any mode is imaginary.", "The remaining notes are on the crystal's structure and ground state.", "The ground state's bands, in r²SCAN+rVV10, touch or overlap only slightly, and that functional can close a real gap."]}, "run_times": {"this_property": ["r²SCAN+rVV10 finite-difference Γ-point phonons with their ground state (12 atoms, 256 k-points): 17 min on 16 vCPUs (Intel Xeon)."]}}